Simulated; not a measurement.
{"formula": "BaSeF6", "space_group": "R-3m", "property": "effective masses", "method": {"name": "r²SCAN without spin–orbit coupling or phonons, as the bare bands' conductivity masses, averaged over each edge's carriers at 300 K", "program": "Our DFT code and BoltzTraP2 26.3.1", "known_error": "We have no test on bands as narrow as its holes', whose masses depend strongly on the functional, and whose real carriers often hop as small polarons, while in our tests the electrons' masses of 12 semiconductors were 8% off HSE06's."}, "notes": ["A carrier's mass is the harmonic mean over directions.", "The distance to the next band is the least at one k-point, among the states within 0.1 eV of the edge.", "Coordinates of k are in the reciprocal axes of the conventional cell.", "The remaining notes are on the crystal's structure and ground state.", "The gap of a halide in r²SCAN is typically 25 to 35% too narrow, by our tests."], "values": {"electron_mass_mₑ": 1.5, "electron_masses_by_direction_mₑ": {"in the ab plane": 1.3, "along c": 1.9}, "electron_density_of_states_mass_mₑ": 3.3, "effective_density_of_conduction_states_at_300_K_per_cm3": 1.5e+20, "conduction_bottom_at": "zone-boundary point k = (0.5, 0, 0.5)", "distance_to_the_next_conduction_band_eV": 0.66, "hole_mass_mₑ": 4.1, "hole_masses_by_direction_mₑ": {"in the ab plane": 2.8, "along c": 31}, "hole_density_of_states_mass_mₑ": 13, "effective_density_of_valence_states_at_300_K_per_cm3": 1.2e+21, "valence_top_at": "near k = (0.31, 0.38, 0.54)", "distance_to_the_next_valence_band_eV": 2.32}, "structure": {"cell": {"a": 5.311, "c": 15.208}, "sites": [["Ba", "3a", 0, 0, 0], ["Se", "3b", 0, 0, 0.5], ["F", "18h", 0.1667, 0.8333, 0.4225]], "relaxed_in": "r²SCAN", "starting_structure": "a calculated one from the Alexandria database"}, "ground_state": {"method": "r²SCAN", "program": "our DFT code", "energy_above_hull_meV_per_atom": 139, "magnetic_order": "none"}, "repeats": [{"of": "a calculation of effective masses", "report": ["Carrier masses, on the structure that our DFT code relaxed, by BoltzTraP2 on VASP's bands in r²SCAN without spin–orbit coupling, whose gap is 4.25 eV. They are averaged over the carriers in all of a band edge's valleys at 300 K, with one relaxation time. Below, k is in the reciprocal axes of the conventional cell.", "Electrons, whose edge lies at the zone-boundary point k = (0.5, 0, 0.5): 1.34 mₑ in the ab plane and 1.95 along c, with a harmonic mean of 1.49. Their density-of-states mass, with all bands and valleys, is 3.34 mₑ. At the edge's own wavevector, the next band lies 0.87 eV higher. Among the states within 0.1 eV of the edge, that vertical distance falls to about 0.65 eV.", "Holes, whose edge lies at a point near k = (0.31, 0.37, 0.54): 2.84 mₑ in the ab plane and 31.6 along c, with a harmonic mean of 4.08. Their band comes within 0.02 eV of that edge at a point near k = (0.35, 0.35, 0). Their density-of-states mass, with all bands and valleys, is 13.4 mₑ. At the edge's own wavevector, the next band lies 2.56 eV lower. Among the states within 0.1 eV of the edge, that vertical distance falls to about 2.28 eV.", "Each run chooses its own uniform k-mesh, which here has 448 points, so part of any difference from another run may be the mesh's."], "run_times": {"this_calculation": ["BoltzTraP2, band interpolation and Boltzmann transport (8 atoms, 3 bands, 559 irreducible k-points): 8 s on 4 vCPUs (AMD EPYC)."]}}], "notes_on_the_results": {"notes": ["The valence band comes within 0.02 eV of its top at a point near k = (0.35, 0.35, 0) too.", "The remaining notes are on the crystal's structure and ground state.", "Another structure of this formula, one from Alexandria in space group R-3m too but with its atoms arranged differently, lies 95 meV per atom below the crystal."]}, "run_times": {"this_property": ["Our DFT code, r²SCAN single point with band energies, 2 runs (8 atoms, 108 k-points): 5 s (bands at 1 k-point) and 9 s (bands at 55 k-points) on 4 vCPUs (AMD EPYC).", "Our DFT code, r²SCAN single point with band energies, 4 runs (8 atoms, 108 k-points): from 6 s (bands at 286 k-points) to 7 s (bands at 320 k-points) on 16 vCPUs (AMD EPYC), summing to 27 s.", "BoltzTraP2, band interpolation and Boltzmann transport (8 atoms, 3 bands, 559 irreducible k-points): 7 s on 4 vCPUs (AMD EPYC).", "Together these used 8.6 vCPU-minutes."]}}